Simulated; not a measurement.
{"formula": "GdPt2", "space_group": "Fd-3m", "property": "relaxed structure and ground state", "method": {"name": "optB86b-vdW", "program": "VASP 6.6.1", "in_general": "The crystal is relaxed with density functional theory in VASP, a plane-wave PAW code, using optB86b-vdW, a nonlocal van der Waals functional, with spin. DFT starts from a learned potential's guess (PET-MAD or PET-OMat) where that lies near the starting structure, and from the starting structure too where the guess goes far. A few collinear magnetic orders are tried wherever a moment survives, and the relaxation keeps the starting symmetry unless such an order lowers it. All this is at 0 K, for perfectly ordered crystals, without zero-point energy, spin–orbit coupling or a Hubbard U. VASP gives the energies, forces and stresses, and our own optimiser moves the atoms and the cell, with the stress corrected for the finite cutoff."}, "structure": {"origin_choice": 2, "cell": {"a": 7.674}, "sites": [["Gd", "8a", 0.125, 0.125, 0.125], ["Pt", "16d", 0.5, 0.5, 0.5]], "relaxed_in": "optB86b-vdW", "starting_structure": "a measured one from the Crystallography Open Database", "before_relaxation": {"space_group": "Fd-3m", "origin_choice": 2, "cell": {"a": 7.634}, "sites": [["Gd", "8a", 0.125, 0.125, 0.125], ["Pt", "16d", 0.5, 0.5, 0.5]]}}, "values": {"volume_Å3_per_atom": 18.83, "density_g_per_cm3": 16.09, "formation_energy_eV_per_atom": -1.112, "band_gap_eV": 0.0, "magnetic_order": "antiferromagnetic", "net_spin_moment_μB_per_formula_unit": 0.0, "largest_atomic_spin_moment_μB": 6.93}, "measured": ["Measured at an unlisted temperature: a = 7.634 Å (Journal of Physics F 6, 1125, 1976; COD 1522996). The relaxed volume is 1.6% larger."], "notes_on_the_results": {"notes": ["Relaxed GdPt₂: space group Fd-3m, 6 atoms in the primitive cell, 18.83 Å³ per atom, 16.09 g/cm³", "Neighbours: Gd has 12 Pt at 3.18 Å and 4 Gd at 3.32 Å. Pt has 6 Pt at 2.71 Å and 6 Gd at 3.18 Å [icosahedron].", "Formation energy: −1.112 eV per atom, from hcp Gd (space group P6_3/mmc, antiferromagnetic in optB86b-vdW, unlike the real metal) and fcc Pt (space group Fm-3m).", "Magnetism: undecided, since the lowest states are too close to rank with confidence. One has a net moment of 7.0 μB per formula unit, and the results here are for another, which is antiferromagnetic, with no net moment. Spins are opposed in 3/4 of the Gd–Gd pairs at 3.32 Å. The spins form (111) layers 1.1 to 3.3 Å apart, two up and two down. The moments within atomic spheres, whose radii are about 0.4 of each atom's shortest bond and so grow with it, are Gd ±6.93 μB.", "This is the lowest state found from five collinear starts. On the structure relaxed from parallel spins, rougher runs with fewer k-points give the states these energies in meV per Gd, by the share of Gd–Gd pairs that are opposed: this order (3/4 at 3.32 Å), −4.8; half at 3.32 Å, −2.3; 1/4 at 3.32 Å, −1.8; all at 3.32 Å, −1.0; parallel, 0. With the full k-points, and relaxed only where that promised a gain, this state lies 1.9 meV per Gd below parallel spins. This order promised next to none, so its structure is the one to which the parallel start relaxed.", "Band gap (optB86b-vdW): none, so it is a metal. The density of states at the Fermi level, averaged over about 0.1 eV, is 0.49 per eV per atom."]}, "run_times": {"this_calculation": ["VASP, optB86b-vdW single point, 9 runs (spin-polarised): from 58 s (6 atoms, 4×4×4 k-mesh, light settings) to 12 min (12 atoms, 256 k-points) on 16 vCPUs (AMD EPYC), summing to 36 min.", "The learned potential PET-OMat, finite-difference Hessian to precondition DFT's relaxation (6 atoms): 9 s on 4 vCPUs (AMD EPYC).", "VASP, optB86b-vdW relaxation (6 atoms, 6×6×6 k-mesh, spin-polarised, 2 steps): 3.9 min on 16 vCPUs (AMD EPYC).", "VASP, optB86b-vdW single point with band energies (12 atoms, 256 k-points, bands at 68 k-points, spin-polarised): 17 min on 16 vCPUs (AMD EPYC).", "Together these used 15 vCPU-hours."]}}